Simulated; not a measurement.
{"formula": "Tm(SO4)(OH)", "space_group": "P2_1/c", "property": "effective masses", "method": {"name": "r²SCAN without spin–orbit coupling or phonons, as the bare bands' conductivity masses, averaged over each edge's carriers at 300 K", "program": "Our DFT code and BoltzTraP2 26.3.1"}, "notes": ["A carrier's mass is the harmonic mean over directions.", "The distance to the next band is the least at one k-point, among the states within 0.1 eV of the edge.", "A density-of-states mass gives the effective density of states at 300 K, and can lie under the conductivity mass where a band isn't parabolic.", "Real 4f levels, which are left out, can lie within the gap, and then take the place of a band edge.", "The remaining notes are on the crystal's structure and ground state.", "Tm is calculated as trivalent, with its 4f electrons held in the core, so their moment and levels are left out. Its PAW file is pslibrary's, regenerated with an added f projector that was set by agreement with VASP.", "Tm's empty 4f level may really lie below the conduction band, and narrow the gap.", "The gap in r²SCAN is usually too narrow, unless a real 4f level lies inside it."], "caution": "Some of these results are doubtful; see the notes after them.", "structure": {"cell": {"a": 7.862, "b": 10.849, "c": 10.793, "beta": 132.26}, "sites": [["Tm", "4e", 0.214, 0.0624, 0.3725], ["Tm", "4e", 0.2781, 0.5731, 0.5905], ["H", "4e", 0.0411, 0.1186, 0.8775], ["H", "4e", 0.448, 0.5866, 0.1416], ["S", "4e", 0.1347, 0.1688, 0.6357], ["S", "4e", 0.4117, 0.6923, 0.3673], ["O", "4e", 0.0311, 0.5432, 0.6305], ["O", "4e", 0.0497, 0.593, 0.9007], ["O", "4e", 0.1003, 0.2009, 0.1602], ["O", "4e", 0.1231, 0.1696, 0.494], ["O", "4e", 0.2333, 0.6275, 0.354], ["O", "4e", 0.3166, 0.7421, 0.2041], ["O", "4e", 0.3579, 0.1214, 0.7849], ["O", "4e", 0.4037, 0.1054, 0.0741], ["O", "4e", 0.4858, 0.011, 0.358], ["O", "4e", 0.5004, 0.7053, 0.9858]], "relaxed_in": "r²SCAN", "starting_structure": "a measured one from the Crystallography Open Database"}, "values": {"electron_mass_mₑ": 0.99, "electron_masses_by_direction_mₑ": {"at 9° from a": 0.82, "at 9° from the normal to the ab plane": 0.97, "along b": 1.3}, "electron_density_of_states_mass_mₑ": 0.88, "effective_density_of_conduction_states_at_300_K_per_cm3": 2.1e+19, "conduction_bottom_at": "Γ", "distance_to_the_next_conduction_band_eV": 0.16, "hole_mass_mₑ": 7.3, "hole_masses_by_direction_mₑ": {"at 4° from a": 5.5, "along b": 6.3, "at 4° from the normal to the ab plane": 15}, "hole_density_of_states_mass_mₑ": 6.1, "effective_density_of_valence_states_at_300_K_per_cm3": 3.8e+20, "valence_top_at": "Γ", "distance_to_the_next_valence_band_eV": 0.0}, "ground_state": {"method": "r²SCAN", "program": "our DFT code", "energy_above_hull_meV_per_atom": 0, "magnetic_order_without_4f_moments": "none"}, "notes_on_the_results": {"on_the_method": {"known_error": "We have no test on bands as narrow as its holes', whose masses depend strongly on the functional, and whose real carriers often hop as small polarons."}}, "run_times": {"this_property": ["Our DFT code, r²SCAN single point with band energies, 5 runs (64 atoms, 16 k-points): from 31 s (bands at 32 k-points) to 3.1 min (bands at 320 k-points) on 16 vCPUs, summing to 9.4 min.", "BoltzTraP2, band interpolation and Boltzmann transport (64 atoms, 21 bands, 252 irreducible k-points): 8 s on 4 vCPUs (AMD EPYC).", "Together these used 2.5 vCPU-hours."]}}